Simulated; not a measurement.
{"material": "amorphous Zr₀.₇Al₀.₃O₁.₁₃N₀.₄₈ on 4H-SiC", "family": "amorphous insulators on GaN and silicon carbide", "design": {"channel": "4H-SiC", "host": "Zr", "guest": "Al", "share": 0.3, "nitrogen": 0.3}, "what": "one periodic stack of amorphous Zr₀.₇Al₀.₃O₁.₁₃N₀.₄₈ and 4H-SiC(0001), with two interfaces", "formula": "Al12Zr28C120H24N22O53Si120", "method": "Quenched from the melt with the learned potential PET-MAD, and partly relaxed in r²SCAN with the channel's inner planes held. The barriers use this stack's line-up, HSE06 edges for the channel, and dielectric-dependent PBE0 edges for the vibrating glass. The channel is two mirrored halves, whose backs are capped with hydrogen and face each other across a gap.", "check_against_measurements": {"summary": "Barriers for holes were compared with 18 photoemission values from three groups, mostly of simple oxides on GaN. A change of insulator within one group's values was 0.63 eV off, against 1.03 eV for predicting no change, but among the metal oxides alone it was hardly better than predicting no change. Barriers for electrons failed the same check (1.6 eV off, no better than no change), and oxynitrides, the interface's own dipole and the other properties are unchecked.", "properties": {"barrier for holes": {"bar": "missed, with an error in a change of 0.63 eV, where 0.5 was allowed and predicting no change gives 1.03", "least_change_taken_as_resolved": "0.65 eV"}}, "failed": {"barrier for electrons": "an error in a change of 1.63 eV, against a bar of 0.50 and 1.60 for predicting no change"}}, "known_limit": "Against 12 measured cases on GaN and SiC, ten of this method's conduction edges were within about 0.8 eV, as often high as low. MgO's was about 3 eV too low, and that of an oxide of Al and Ti 1.5 eV too high. So a change in the barrier for electrons between insulators was no better than predicting none.", "caveats": ["By our own rule, a cell is partly crystallised if its cations' strongest Bragg peak is over half a perfect crystal's. Glassy ones have 0.15 to 0.4 of it, and some lie between.", "The hybrid's gaps of these glasses can miss those of real films by about 2 eV either way. Silica's is 9.9 eV against a measured 8.9 (Afanas'ev and Stesmans, 2000), and MgO's barriers on GaN are 2.3 eV for holes and 0.1 for electrons, against a measured 1.2 and 2.8 (Supardan and colleagues, 2019)."], "quench_ps": 13.8, "partly_crystallised": false, "strongest_bragg_peak_of_the_cations": 0.308, "barriers_ev": {"electrons": -0.139, "holes": 1.204}, "r2scan_gap_at_one_k_point_ev": 2.121, "largest_force_left_ev_angstrom": 0.064, "structure_from_learned_potential": {"lattice_angstrom": [[9.228, 5.328, 0.0], [-9.228, 5.328, 0.0], [0.0, 0.0, 43.768]], "sites_fractional": [["Si", 0.997, 0.5023, 0.6258], ["Si", 0.1682, 0.8374, 0.6297], ["Si", 0.9987, 0.9998, 0.6271], ["Si", 0.1651, 0.334, 0.6274], ["Si", 0.3325, 0.6674, 0.6268], ["Si", 0.3341, 0.1742, 0.6235], ["Si", 0.501, 0.5041, 0.625], ["Si", 0.6637, 0.8371, 0.6264], ["Si", 0.4998, 0.0046, 0.6268], ["Si", 0.6644, 0.3338, 0.6247], ["Si", 0.8336, 0.6718, 0.627], ["Si", 0.8361, 0.1683, 0.6274], ["C", 0.1667, 0.6705, 0.613], ["C", 0.3329, 0.0034, 0.6128], ["C", 0.1632, 0.1674, 0.6119], ["C", 0.3321, 0.5007, 0.612], ["C", 0.4967, 0.8363, 0.6122], ["C", 0.5014, 0.3384, 0.6101], ["C", 0.6662, 0.6709, 0.6118], ["C", 0.8337, 0.0018, 0.6123], ["C", 0.6686, 0.1679, 0.6123], ["C", 0.8311, 0.5026, 0.6118], ["C", 0.0026, 0.8361, 0.6129], ["C", 0.9997, 0.335, 0.6124], ["Si", 0.1668, 0.6679, 0.5693], ["Si", 0.3328, 0.9997, 0.569], ["Si", 0.1653, 0.1666, 0.5687], ["Si", 0.3328, 0.5, 0.5688], ["Si", 0.4991, 0.8337, 0.5689], ["Si", 0.5005, 0.3346, 0.5677], ["Si", 0.6667, 0.6675, 0.5687], ["Si", 0.8335, 0.0003, 0.569], ["Si", 0.6673, 0.1665, 0.5688], ["Si", 0.833, 0.5007, 0.5687], ["Si", 0.0009, 0.8339, 0.5693], ["Si", 0.9999, 0.3333, 0.569], ["C", 0.1667, 0.5, 0.5543], ["C", 0.3333, 0.8333, 0.5543], ["C", 0.1667, 1.0, 0.5543], ["C", 0.3333, 0.3333, 0.5543], ["C", 0.5, 0.6667, 0.5543], ["C", 0.5, 0.1667, 0.5543], ["C", 0.6667, 0.5, 0.5543], ["C", 0.8333, 0.8333, 0.5543], ["C", 0.6667, 1.0, 0.5543], ["C", 0.8333, 0.3333, 0.5543], ["C", 0.0, 0.6667, 0.5543], ["C", 0.0, 0.1667, 0.5543], ["Si", 0.1667, 0.5, 0.5111], ["Si", 0.3333, 0.8333, 0.5111], ["Si", 0.1667, 1.0, 0.5111], ["Si", 0.3333, 0.3333, 0.5111], ["Si", 0.5, 0.6667, 0.5111], ["Si", 0.5, 0.1667, 0.5111], ["Si", 0.6667, 0.5, 0.5111], ["Si", 0.8333, 0.8333, 0.5111], ["Si", 0.6667, 1.0, 0.5111], ["Si", 0.8333, 0.3333, 0.5111], ["Si", 0.0, 0.6667, 0.5111], ["Si", 0.0, 0.1667, 0.5111], ["C", 0.1667, 0.6667, 0.4967], ["C", 0.3333, 0.0, 0.4967], ["C", 0.1667, 0.1667, 0.4967], ["C", 0.3333, 0.5, 0.4967], ["C", 0.5, 0.8333, 0.4967], ["C", 0.5, 0.3333, 0.4967], ["C", 0.6667, 0.6667, 0.4967], ["C", 0.8333, 0.0, 0.4967], ["C", 0.6667, 0.1667, 0.4967], ["C", 0.8333, 0.5, 0.4967], ["C", 0.0, 0.8333, 0.4967], ["C", 0.0, 0.3333, 0.4967], ["Si", 0.1667, 0.6667, 0.4535], ["Si", 0.3333, 0.0, 0.4535], ["Si", 0.1667, 0.1667, 0.4535], ["Si", 0.3333, 0.5, 0.4535], ["Si", 0.5, 0.8333, 0.4535], ["Si", 0.5, 0.3333, 0.4535], ["Si", 0.6667, 0.6667, 0.4535], ["Si", 0.8333, 0.0, 0.4535], ["Si", 0.6667, 0.1667, 0.4535], ["Si", 0.8333, 0.5, 0.4535], ["Si", 0.0, 0.8333, 0.4535], ["Si", 0.0, 0.3333, 0.4535], ["C", 1.0, 0.5, 0.4393], ["C", 0.1667, 0.8333, 0.4393], ["C", 0.0, 0.0, 0.4393], ["C", 0.1667, 0.3333, 0.4393], ["C", 0.3333, 0.6667, 0.4393], ["C", 0.3333, 0.1667, 0.4393], ["C", 0.5, 0.5, 0.4393], ["C", 0.6667, 0.8333, 0.4393], ["C", 0.5, 1.0, 0.4393], ["C", 0.6667, 0.3333, 0.4393], ["C", 0.8333, 0.6667, 0.4393], ["C", 0.8333, 0.1667, 0.4393], ["Si", 1.0, 0.5, 0.396], ["Si", 0.1667, 0.8333, 0.396], ["Si", 0.0, 0.0, 0.396], ["Si", 0.1667, 0.3333, 0.396], ["Si", 0.3333, 0.6667, 0.396], ["Si", 0.3333, 0.1667, 0.396], ["Si", 0.5, 0.5, 0.396], ["Si", 0.6667, 0.8333, 0.396], ["Si", 0.5, 1.0, 0.396], ["Si", 0.6667, 0.3333, 0.396], ["Si", 0.8333, 0.6667, 0.396], ["Si", 0.8333, 0.1667, 0.396], ["C", 0.1667, 0.6667, 0.3816], ["C", 0.3333, 0.0, 0.3816], ["C", 0.1667, 0.1667, 0.3816], ["C", 0.3333, 0.5, 0.3816], ["C", 0.5, 0.8333, 0.3816], ["C", 0.5, 0.3333, 0.3816], ["C", 0.6667, 0.6667, 0.3816], ["C", 0.8333, 0.0, 0.3816], ["C", 0.6667, 0.1667, 0.3816], ["C", 0.8333, 0.5, 0.3816], ["C", 0.0, 0.8333, 0.3816], ["C", 0.0, 0.3333, 0.3816], ["H", 0.1667, 0.6667, 0.3572], ["H", 0.3333, 0.0, 0.3572], ["H", 0.1667, 0.1667, 0.3572], ["H", 0.3333, 0.5, 0.3572], ["H", 0.5, 0.8333, 0.3572], ["H", 0.5, 0.3333, 0.3572], ["H", 0.6667, 0.6667, 0.3572], ["H", 0.8333, 0.0, 0.3572], ["H", 0.6667, 0.1667, 0.3572], ["H", 0.8333, 0.5, 0.3572], ["H", 0.0, 0.8333, 0.3572], ["H", 0.0, 0.3333, 0.3572], ["Si", 0.005, 0.5032, 1.0], ["Si", 0.171, 0.8361, 0.0002], ["Si", 0.0007, 0.003, 0.0008], ["Si", 0.1677, 0.3424, 0.0002], ["Si", 0.3422, 0.6745, 1.0], ["Si", 0.3332, 0.1699, 0.0016], ["Si", 0.507, 0.5042, 0.9992], ["Si", 0.6728, 0.8394, 0.9986], ["Si", 0.4986, 0.0023, 0.9989], ["Si", 0.6662, 0.3351, 0.999], ["Si", 0.8344, 0.6664, 0.9992], ["Si", 0.8344, 0.17, 0.9976], ["C", 0.1709, 0.6695, 0.0145], ["C", 0.3339, 0.0019, 0.0149], ["C", 0.1658, 0.1714, 0.0147], ["C", 0.3399, 0.5055, 0.0137], ["C", 0.506, 0.8399, 0.014], ["C", 0.5028, 0.3373, 0.0145], ["C", 0.6711, 0.6709, 0.0138], ["C", 0.8355, 0.0052, 0.0138], ["C", 0.6671, 0.1688, 0.0125], ["C", 0.8353, 0.5009, 0.0134], ["C", 0.0014, 0.8339, 0.0131], ["C", 0.9983, 0.3352, 0.0142], ["Si", 0.1676, 0.667, 0.0575], ["Si", 0.3335, 0.9998, 0.0577], ["Si", 0.1661, 0.1676, 0.0576], ["Si", 0.3349, 0.501, 0.0572], ["Si", 0.5012, 0.8346, 0.0572], ["Si", 0.5007, 0.3344, 0.0576], ["Si", 0.6673, 0.6674, 0.0572], ["Si", 0.8334, 0.0012, 0.0572], ["Si", 0.6667, 0.1669, 0.0567], ["Si", 0.8334, 0.4999, 0.0572], ["Si", 1.0, 0.8331, 0.0573], ["Si", 0.9992, 0.3332, 0.0573], ["C", 0.1667, 0.5, 0.0718], ["C", 0.3333, 0.8333, 0.0718], ["C", 0.1667, 1.0, 0.0718], ["C", 0.3333, 0.3333, 0.0718], ["C", 0.5, 0.6667, 0.0718], ["C", 0.5, 0.1667, 0.0718], ["C", 0.6667, 0.5, 0.0718], ["C", 0.8333, 0.8333, 0.0718], ["C", 0.6667, 1.0, 0.0718], ["C", 0.8333, 0.3333, 0.0718], ["C", 0.0, 0.6667, 0.0718], ["C", 0.0, 0.1667, 0.0718], ["Si", 0.1667, 0.5, 0.1151], ["Si", 0.3333, 0.8333, 0.1151], ["Si", 0.1667, 1.0, 0.1151], ["Si", 0.3333, 0.3333, 0.1151], ["Si", 0.5, 0.6667, 0.1151], ["Si", 0.5, 0.1667, 0.1151], ["Si", 0.6667, 0.5, 0.1151], ["Si", 0.8333, 0.8333, 0.1151], ["Si", 0.6667, 1.0, 0.1151], ["Si", 0.8333, 0.3333, 0.1151], ["Si", 0.0, 0.6667, 0.1151], ["Si", 0.0, 0.1667, 0.1151], ["C", 0.1667, 0.6667, 0.1295], ["C", 0.3333, 0.0, 0.1295], ["C", 0.1667, 0.1667, 0.1295], ["C", 0.3333, 0.5, 0.1295], ["C", 0.5, 0.8333, 0.1295], ["C", 0.5, 0.3333, 0.1295], ["C", 0.6667, 0.6667, 0.1295], ["C", 0.8333, 0.0, 0.1295], ["C", 0.6667, 0.1667, 0.1295], ["C", 0.8333, 0.5, 0.1295], ["C", 0.0, 0.8333, 0.1295], ["C", 0.0, 0.3333, 0.1295], ["Si", 0.1667, 0.6667, 0.1726], ["Si", 0.3333, 0.0, 0.1726], ["Si", 0.1667, 0.1667, 0.1726], ["Si", 0.3333, 0.5, 0.1726], ["Si", 0.5, 0.8333, 0.1726], ["Si", 0.5, 0.3333, 0.1726], ["Si", 0.6667, 0.6667, 0.1726], ["Si", 0.8333, 0.0, 0.1726], ["Si", 0.6667, 0.1667, 0.1726], ["Si", 0.8333, 0.5, 0.1726], ["Si", 0.0, 0.8333, 0.1726], ["Si", 0.0, 0.3333, 0.1726], ["C", 1.0, 0.5, 0.1868], ["C", 0.1667, 0.8333, 0.1868], ["C", 0.0, 0.0, 0.1868], ["C", 0.1667, 0.3333, 0.1868], ["C", 0.3333, 0.6667, 0.1868], ["C", 0.3333, 0.1667, 0.1868], ["C", 0.5, 0.5, 0.1868], ["C", 0.6667, 0.8333, 0.1868], ["C", 0.5, 1.0, 0.1868], ["C", 0.6667, 0.3333, 0.1868], ["C", 0.8333, 0.6667, 0.1868], ["C", 0.8333, 0.1667, 0.1868], ["Si", 1.0, 0.5, 0.2301], ["Si", 0.1667, 0.8333, 0.2301], ["Si", 0.0, 0.0, 0.2301], ["Si", 0.1667, 0.3333, 0.2301], ["Si", 0.3333, 0.6667, 0.2301], ["Si", 0.3333, 0.1667, 0.2301], ["Si", 0.5, 0.5, 0.2301], ["Si", 0.6667, 0.8333, 0.2301], ["Si", 0.5, 1.0, 0.2301], ["Si", 0.6667, 0.3333, 0.2301], ["Si", 0.8333, 0.6667, 0.2301], ["Si", 0.8333, 0.1667, 0.2301], ["C", 0.1667, 0.6667, 0.2445], ["C", 0.3333, 0.0, 0.2445], ["C", 0.1667, 0.1667, 0.2445], ["C", 0.3333, 0.5, 0.2445], ["C", 0.5, 0.8333, 0.2445], ["C", 0.5, 0.3333, 0.2445], ["C", 0.6667, 0.6667, 0.2445], ["C", 0.8333, 0.0, 0.2445], ["C", 0.6667, 0.1667, 0.2445], ["C", 0.8333, 0.5, 0.2445], ["C", 0.0, 0.8333, 0.2445], ["C", 0.0, 0.3333, 0.2445], ["H", 0.1667, 0.6667, 0.269], ["H", 0.3333, 0.0, 0.269], ["H", 0.1667, 0.1667, 0.269], ["H", 0.3333, 0.5, 0.269], ["H", 0.5, 0.8333, 0.269], ["H", 0.5, 0.3333, 0.269], ["H", 0.6667, 0.6667, 0.269], ["H", 0.8333, 0.0, 0.269], ["H", 0.6667, 0.1667, 0.269], ["H", 0.8333, 0.5, 0.269], ["H", 0.0, 0.8333, 0.269], ["H", 0.0, 0.3333, 0.269], ["O", 0.4567, 0.582, 0.8555], ["O", 0.1145, 0.9402, 0.7928], ["O", 0.7419, 0.4165, 0.833], ["Zr", 0.5373, 0.3161, 0.8039], ["Al", 0.6272, 0.78, 0.7945], ["Zr", 0.1666, 0.1925, 0.9415], ["N", 0.3238, 0.9901, 0.7273], ["N", 0.1682, 0.6589, 0.7223], ["Zr", 0.0295, 0.2848, 0.7743], ["O", 0.3316, 0.6535, 0.6644], ["N", 0.8504, 0.551, 0.901], ["O", 0.6523, 0.1305, 0.8489], ["Al", 0.1627, 0.818, 0.7078], ["Al", 0.6088, 0.7425, 0.8675], ["N", 0.0407, 0.0773, 0.8479], ["N", 0.3523, 0.6865, 0.9604], ["O", 0.3544, 0.2402, 0.7745], ["Zr", 0.0305, 0.1626, 0.699], ["O", 0.7046, 0.8077, 0.8319], ["N", 0.3275, 0.1708, 0.9635], ["O", 0.3318, 0.4996, 0.9139], ["O", 0.3585, 0.9622, 0.9089], ["O", 0.9806, 0.3228, 0.72], ["N", 0.6836, 0.8395, 0.9596], ["Zr", 0.4372, 0.1439, 0.6948], ["O", 0.1201, 0.6211, 0.8382], ["N", 0.9469, 0.2993, 0.8245], ["Al", 0.3327, 0.838, 0.9407], ["Al", 0.8824, 0.8342, 0.6914], ["Al", 0.806, 0.3011, 0.7347], ["O", 0.6492, 0.327, 0.6622], ["O", 0.9928, 0.9944, 0.6655], ["O", 0.792, 0.8162, 0.7729], ["Zr", 0.5186, 0.6804, 0.9333], ["N", 0.1631, 0.358, 0.9617], ["O", 0.831, 0.1691, 0.9599], ["Zr", 0.2855, 0.6245, 0.8722], ["Zr", 0.144, 0.5069, 0.6916], ["Al", 0.3402, 0.3513, 0.6865], ["N", 0.1855, 0.6547, 0.9115], ["O", 0.6566, 0.3416, 0.9609], ["O", 0.0008, 0.0046, 0.9628], ["Zr", 0.417, 0.4419, 0.7544], ["Zr", 0.3038, 0.6536, 0.7539], ["Al", 0.7883, 0.1751, 0.922], ["N", 0.2862, 0.1866, 0.9023], ["N", 0.5073, 0.8395, 0.7237], ["O", 0.4991, 0.5006, 0.6636], ["O", 0.8325, 0.6475, 0.9607], ["O", 0.8939, 0.3144, 0.8951], ["N", 0.4881, 0.7818, 0.8943], ["O", 0.6223, 0.4868, 0.7763], ["Zr", 0.998, 0.2356, 0.8658], ["Zr", 0.5043, 0.9914, 0.7535], ["O", 0.7522, 0.097, 0.7457], ["O", 0.6813, 0.6534, 0.7174], ["Zr", 0.8483, 0.6627, 0.7525], ["N", 0.8298, 0.6775, 0.6656], ["N", 0.5662, 0.3894, 0.9054], ["O", 0.6236, 0.1792, 0.7171], ["O", 0.9598, 0.782, 0.8483], ["Zr", 0.0182, 0.6634, 0.9313], ["Zr", 0.3982, 0.3886, 0.8797], ["O", 0.1923, 0.3968, 0.8658], ["Zr", 0.6991, 0.4952, 0.6903], ["Zr", 0.4513, 0.1767, 0.9291], ["Zr", 0.5159, 0.9728, 0.8795], ["Al", 0.866, 0.7128, 0.8834], ["O", 0.8311, 0.9566, 0.7116], ["O", 0.2311, 0.1815, 0.7097], ["O", 0.5721, 0.1609, 0.7867], ["O", 0.3471, 0.2021, 0.6603], ["Zr", 0.938, 0.4857, 0.8147], ["Zr", 0.734, 0.1359, 0.8077], ["O", 0.4771, 0.9969, 0.9614], ["O", 0.8405, 0.1588, 0.6657], ["O", 0.7411, 0.0156, 0.9007], ["N", 0.0373, 0.1247, 0.7481], ["Zr", 0.9401, 0.9216, 0.818], ["N", 0.647, 0.8423, 0.665], ["N", 0.1683, 0.3294, 0.667], ["O", 0.2742, 0.9906, 0.8472], ["O", 0.6289, 0.1737, 0.9085], ["O", 0.8108, 0.4759, 0.7265], ["O", 0.1765, 0.8273, 0.962], ["O", 0.0094, 0.1171, 0.9077], ["O", 0.3197, 0.8278, 0.7799], ["Zr", 0.1466, 0.0113, 0.8772], ["O", 0.0072, 0.8479, 0.9086], ["O", 0.4937, 0.6452, 0.7725], ["N", 0.7163, 0.7318, 0.8988], ["O", 0.536, 0.5179, 0.9609], ["O", 0.4913, 0.3543, 0.7115], ["Al", 0.6789, 0.4973, 0.9393], ["O", 0.9961, 0.5015, 0.663], ["Zr", 0.8426, 0.9224, 0.9262], ["Zr", 0.7233, 0.3581, 0.88], ["Al", 0.8418, 0.9913, 0.7536], ["O", 0.5074, 0.0232, 0.665], ["O", 0.3803, 0.8229, 0.8457], ["Zr", 0.6696, 0.0094, 0.6935], ["O", 0.8777, 0.0622, 0.7948], ["O", 0.861, 0.343, 0.7744], ["O", 0.5971, 0.9267, 0.7907], ["O", 0.1806, 0.8496, 0.6672], ["O", 0.4486, 0.3124, 0.8427], ["O", 0.0225, 0.5153, 0.9619], ["N", 0.0029, 0.8294, 0.7242], ["Al", 0.1997, 0.5222, 0.9406], ["Zr", 0.215, 0.8267, 0.8193], ["N", 0.3369, 0.5, 0.7159], ["Zr", 0.5172, 0.6836, 0.6961], ["Zr", 0.183, 0.0505, 0.7517], ["N", 0.225, 0.4494, 0.7738], ["O", 0.9695, 0.648, 0.7855]]}, "structure_after_r2scan": {"lattice_angstrom": [[9.228, 5.328, 0.0], [-9.228, 5.328, 0.0], [0.0, 0.0, 43.768]], "sites_fractional": [["Si", 0.9959, 0.4979, 0.6259], ["Si", 0.1671, 0.8325, 0.6296], ["Si", 0.9986, 0.9959, 0.6266], ["Si", 0.1638, 0.3288, 0.6275], ["Si", 0.3309, 0.6624, 0.6266], ["Si", 0.3331, 0.169, 0.6236], ["Si", 0.499, 0.4982, 0.6249], ["Si", 0.6619, 0.832, 0.6265], ["Si", 0.499, 0.9998, 0.6265], ["Si", 0.6634, 0.3291, 0.6247], ["Si", 0.8309, 0.6666, 0.6275], ["Si", 0.8344, 0.1632, 0.6273], ["C", 0.1655, 0.6662, 0.613], ["C", 0.332, 0.9991, 0.6129], ["C", 0.163, 0.1635, 0.6118], ["C", 0.3309, 0.4963, 0.612], ["C", 0.4954, 0.8319, 0.6121], ["C", 0.5002, 0.3336, 0.6102], ["C", 0.6647, 0.6662, 0.612], ["C", 0.8328, 0.9973, 0.6123], ["C", 0.6676, 0.1639, 0.6122], ["C", 0.8302, 0.4988, 0.6121], ["C", 0.0009, 0.8313, 0.6132], ["C", 0.9984, 0.331, 0.6126], ["Si", 0.1666, 0.6672, 0.5693], ["Si", 0.3326, 0.9989, 0.569], ["Si", 0.1653, 0.166, 0.5686], ["Si", 0.3326, 0.4991, 0.5688], ["Si", 0.4988, 0.833, 0.5689], ["Si", 0.5004, 0.3339, 0.5678], ["Si", 0.6664, 0.6667, 0.5688], ["Si", 0.8333, 0.9995, 0.569], ["Si", 0.6672, 0.166, 0.5688], ["Si", 0.8327, 0.5001, 0.5688], ["Si", 0.0004, 0.8328, 0.5694], ["Si", 0.9997, 0.3325, 0.5691], ["C", 0.1667, 0.5, 0.5543], ["C", 0.3333, 0.8333, 0.5543], ["C", 0.1667, 1.0, 0.5543], ["C", 0.3333, 0.3333, 0.5543], ["C", 0.5, 0.6667, 0.5543], ["C", 0.5, 0.1667, 0.5543], ["C", 0.6667, 0.5, 0.5543], ["C", 0.8333, 0.8333, 0.5543], ["C", 0.6667, 1.0, 0.5543], ["C", 0.8333, 0.3333, 0.5543], ["C", 0.0, 0.6667, 0.5543], ["C", 0.0, 0.1667, 0.5543], ["Si", 0.1667, 0.5, 0.5111], ["Si", 0.3333, 0.8333, 0.5111], ["Si", 0.1667, 1.0, 0.5111], ["Si", 0.3333, 0.3333, 0.5111], ["Si", 0.5, 0.6667, 0.5111], ["Si", 0.5, 0.1667, 0.5111], ["Si", 0.6667, 0.5, 0.5111], ["Si", 0.8333, 0.8333, 0.5111], ["Si", 0.6667, 1.0, 0.5111], ["Si", 0.8333, 0.3333, 0.5111], ["Si", 0.0, 0.6667, 0.5111], ["Si", 0.0, 0.1667, 0.5111], ["C", 0.1667, 0.6667, 0.4967], ["C", 0.3333, 0.0, 0.4967], ["C", 0.1667, 0.1667, 0.4967], ["C", 0.3333, 0.5, 0.4967], ["C", 0.5, 0.8333, 0.4967], ["C", 0.5, 0.3333, 0.4967], ["C", 0.6667, 0.6667, 0.4967], ["C", 0.8333, 0.0, 0.4967], ["C", 0.6667, 0.1667, 0.4967], ["C", 0.8333, 0.5, 0.4967], ["C", 0.0, 0.8333, 0.4967], ["C", 0.0, 0.3333, 0.4967], ["Si", 0.1667, 0.6667, 0.4535], ["Si", 0.3333, 0.0, 0.4535], ["Si", 0.1667, 0.1667, 0.4535], ["Si", 0.3333, 0.5, 0.4535], ["Si", 0.5, 0.8333, 0.4535], ["Si", 0.5, 0.3333, 0.4535], ["Si", 0.6667, 0.6667, 0.4535], ["Si", 0.8333, 0.0, 0.4535], ["Si", 0.6667, 0.1667, 0.4535], ["Si", 0.8333, 0.5, 0.4535], ["Si", 0.0, 0.8333, 0.4535], ["Si", 0.0, 0.3333, 0.4535], ["C", 1.0, 0.5, 0.4393], ["C", 0.1667, 0.8333, 0.4393], ["C", 0.0, 0.0, 0.4393], ["C", 0.1667, 0.3333, 0.4393], ["C", 0.3333, 0.6667, 0.4393], ["C", 0.3333, 0.1667, 0.4393], ["C", 0.5, 0.5, 0.4393], ["C", 0.6667, 0.8333, 0.4393], ["C", 0.5, 1.0, 0.4393], ["C", 0.6667, 0.3333, 0.4393], ["C", 0.8333, 0.6667, 0.4393], ["C", 0.8333, 0.1667, 0.4393], ["Si", 1.0, 0.5, 0.396], ["Si", 0.1667, 0.8333, 0.396], ["Si", 0.0, 0.0, 0.396], ["Si", 0.1667, 0.3333, 0.396], ["Si", 0.3333, 0.6667, 0.396], ["Si", 0.3333, 0.1667, 0.396], ["Si", 0.5, 0.5, 0.396], ["Si", 0.6667, 0.8333, 0.396], ["Si", 0.5, 1.0, 0.396], ["Si", 0.6667, 0.3333, 0.396], ["Si", 0.8333, 0.6667, 0.396], ["Si", 0.8333, 0.1667, 0.396], ["C", 0.1667, 0.6667, 0.3816], ["C", 0.3333, 0.0, 0.3816], ["C", 0.1667, 0.1667, 0.3816], ["C", 0.3333, 0.5, 0.3816], ["C", 0.5, 0.8333, 0.3816], ["C", 0.5, 0.3333, 0.3816], ["C", 0.6667, 0.6667, 0.3816], ["C", 0.8333, 0.0, 0.3816], ["C", 0.6667, 0.1667, 0.3816], ["C", 0.8333, 0.5, 0.3816], ["C", 0.0, 0.8333, 0.3816], ["C", 0.0, 0.3333, 0.3816], ["H", 0.1667, 0.6667, 0.3572], ["H", 0.3333, 0.0, 0.3572], ["H", 0.1667, 0.1667, 0.3572], ["H", 0.3333, 0.5, 0.3572], ["H", 0.5, 0.8333, 0.3572], ["H", 0.5, 0.3333, 0.3572], ["H", 0.6667, 0.6667, 0.3572], ["H", 0.8333, 0.0, 0.3572], ["H", 0.6667, 0.1667, 0.3572], ["H", 0.8333, 0.5, 0.3572], ["H", 0.0, 0.8333, 0.3572], ["H", 0.0, 0.3333, 0.3572], ["Si", 0.0036, 0.5005, 0.0004], ["Si", 0.1688, 0.833, 0.0004], ["Si", 0.0005, 0.0012, 0.0011], ["Si", 0.1664, 0.3397, 0.0002], ["Si", 0.3405, 0.672, 0.9999], ["Si", 0.3334, 0.1684, 0.0019], ["Si", 0.5065, 0.5026, 0.9988], ["Si", 0.672, 0.8364, 0.9984], ["Si", 0.4976, 0.0004, 0.9992], ["Si", 0.6655, 0.3334, 0.9989], ["Si", 0.8332, 0.6641, 0.9991], ["Si", 0.8322, 0.167, 0.9977], ["C", 0.17, 0.6674, 0.0146], ["C", 0.3327, 0.9997, 0.015], ["C", 0.1657, 0.1695, 0.0148], ["C", 0.339, 0.5035, 0.0136], ["C", 0.5052, 0.8379, 0.0138], ["C", 0.5026, 0.3361, 0.0144], ["C", 0.6701, 0.6686, 0.0138], ["C", 0.8349, 0.0029, 0.0138], ["C", 0.6659, 0.1672, 0.0126], ["C", 0.8344, 0.4992, 0.0134], ["C", 0.0002, 0.8321, 0.0132], ["C", 0.9971, 0.3328, 0.0143], ["Si", 0.1675, 0.6667, 0.0576], ["Si", 0.3332, 0.9994, 0.0577], ["Si", 0.166, 0.1674, 0.0577], ["Si", 0.3349, 0.5008, 0.0571], ["Si", 0.5011, 0.8343, 0.0571], ["Si", 0.5008, 0.3344, 0.0574], ["Si", 0.6672, 0.6669, 0.0571], ["Si", 0.8332, 0.0007, 0.0571], ["Si", 0.6665, 0.1667, 0.0567], ["Si", 0.8331, 0.4994, 0.0571], ["Si", 0.9997, 0.8326, 0.0572], ["Si", 0.9988, 0.3326, 0.0573], ["C", 0.1667, 0.5, 0.0718], ["C", 0.3333, 0.8333, 0.0718], ["C", 0.1667, 1.0, 0.0718], ["C", 0.3333, 0.3333, 0.0718], ["C", 0.5, 0.6667, 0.0718], ["C", 0.5, 0.1667, 0.0718], ["C", 0.6667, 0.5, 0.0718], ["C", 0.8333, 0.8333, 0.0718], ["C", 0.6667, 1.0, 0.0718], ["C", 0.8333, 0.3333, 0.0718], ["C", 0.0, 0.6667, 0.0718], ["C", 0.0, 0.1667, 0.0718], ["Si", 0.1667, 0.5, 0.1151], ["Si", 0.3333, 0.8333, 0.1151], ["Si", 0.1667, 1.0, 0.1151], ["Si", 0.3333, 0.3333, 0.1151], ["Si", 0.5, 0.6667, 0.1151], ["Si", 0.5, 0.1667, 0.1151], ["Si", 0.6667, 0.5, 0.1151], ["Si", 0.8333, 0.8333, 0.1151], ["Si", 0.6667, 1.0, 0.1151], ["Si", 0.8333, 0.3333, 0.1151], ["Si", 0.0, 0.6667, 0.1151], ["Si", 0.0, 0.1667, 0.1151], ["C", 0.1667, 0.6667, 0.1295], ["C", 0.3333, 0.0, 0.1295], ["C", 0.1667, 0.1667, 0.1295], ["C", 0.3333, 0.5, 0.1295], ["C", 0.5, 0.8333, 0.1295], ["C", 0.5, 0.3333, 0.1295], ["C", 0.6667, 0.6667, 0.1295], ["C", 0.8333, 0.0, 0.1295], ["C", 0.6667, 0.1667, 0.1295], ["C", 0.8333, 0.5, 0.1295], ["C", 0.0, 0.8333, 0.1295], ["C", 0.0, 0.3333, 0.1295], ["Si", 0.1667, 0.6667, 0.1726], ["Si", 0.3333, 0.0, 0.1726], ["Si", 0.1667, 0.1667, 0.1726], ["Si", 0.3333, 0.5, 0.1726], ["Si", 0.5, 0.8333, 0.1726], ["Si", 0.5, 0.3333, 0.1726], ["Si", 0.6667, 0.6667, 0.1726], ["Si", 0.8333, 0.0, 0.1726], ["Si", 0.6667, 0.1667, 0.1726], ["Si", 0.8333, 0.5, 0.1726], ["Si", 0.0, 0.8333, 0.1726], ["Si", 0.0, 0.3333, 0.1726], ["C", 1.0, 0.5, 0.1868], ["C", 0.1667, 0.8333, 0.1868], ["C", 0.0, 0.0, 0.1868], ["C", 0.1667, 0.3333, 0.1868], ["C", 0.3333, 0.6667, 0.1868], ["C", 0.3333, 0.1667, 0.1868], ["C", 0.5, 0.5, 0.1868], ["C", 0.6667, 0.8333, 0.1868], ["C", 0.5, 1.0, 0.1868], ["C", 0.6667, 0.3333, 0.1868], ["C", 0.8333, 0.6667, 0.1868], ["C", 0.8333, 0.1667, 0.1868], ["Si", 1.0, 0.5, 0.2301], ["Si", 0.1667, 0.8333, 0.2301], ["Si", 0.0, 0.0, 0.2301], ["Si", 0.1667, 0.3333, 0.2301], ["Si", 0.3333, 0.6667, 0.2301], ["Si", 0.3333, 0.1667, 0.2301], ["Si", 0.5, 0.5, 0.2301], ["Si", 0.6667, 0.8333, 0.2301], ["Si", 0.5, 1.0, 0.2301], ["Si", 0.6667, 0.3333, 0.2301], ["Si", 0.8333, 0.6667, 0.2301], ["Si", 0.8333, 0.1667, 0.2301], ["C", 0.1667, 0.6667, 0.2445], ["C", 0.3333, 0.0, 0.2445], ["C", 0.1667, 0.1667, 0.2445], ["C", 0.3333, 0.5, 0.2445], ["C", 0.5, 0.8333, 0.2445], ["C", 0.5, 0.3333, 0.2445], ["C", 0.6667, 0.6667, 0.2445], ["C", 0.8333, 0.0, 0.2445], ["C", 0.6667, 0.1667, 0.2445], ["C", 0.8333, 0.5, 0.2445], ["C", 0.0, 0.8333, 0.2445], ["C", 0.0, 0.3333, 0.2445], ["H", 0.1667, 0.6667, 0.269], ["H", 0.3333, 0.0, 0.269], ["H", 0.1667, 0.1667, 0.269], ["H", 0.3333, 0.5, 0.269], ["H", 0.5, 0.8333, 0.269], ["H", 0.5, 0.3333, 0.269], ["H", 0.6667, 0.6667, 0.269], ["H", 0.8333, 0.0, 0.269], ["H", 0.6667, 0.1667, 0.269], ["H", 0.8333, 0.5, 0.269], ["H", 0.0, 0.8333, 0.269], ["H", 0.0, 0.3333, 0.269], ["O", 0.4527, 0.5709, 0.8564], ["O", 0.1133, 0.9276, 0.7934], ["O", 0.7288, 0.3892, 0.8346], ["Zr", 0.5286, 0.2967, 0.8041], ["Al", 0.622, 0.7628, 0.7948], ["Zr", 0.1728, 0.1908, 0.9416], ["N", 0.3167, 0.9742, 0.7273], ["N", 0.1631, 0.643, 0.7227], ["Zr", 0.0257, 0.2658, 0.7766], ["O", 0.3272, 0.6452, 0.6643], ["N", 0.8426, 0.536, 0.9026], ["O", 0.6298, 0.0936, 0.8485], ["Al", 0.159, 0.8029, 0.708], ["Al", 0.6014, 0.7385, 0.8679], ["N", 0.0401, 0.059, 0.8477], ["N", 0.3498, 0.682, 0.9602], ["O", 0.3555, 0.2311, 0.7733], ["Zr", 0.0278, 0.1533, 0.6996], ["O", 0.6982, 0.7958, 0.8324], ["N", 0.3295, 0.1692, 0.9637], ["O", 0.3323, 0.4921, 0.9136], ["O", 0.3348, 0.9474, 0.9102], ["O", 0.974, 0.3078, 0.7192], ["N", 0.6823, 0.8334, 0.9592], ["Zr", 0.432, 0.1266, 0.6944], ["O", 0.1, 0.5914, 0.8385], ["N", 0.9329, 0.2739, 0.826], ["Al", 0.3298, 0.8341, 0.9417], ["Al", 0.895, 0.8317, 0.6905], ["Al", 0.8018, 0.2845, 0.7348], ["O", 0.6482, 0.32, 0.6622], ["O", 0.9955, 0.9895, 0.6651], ["O", 0.786, 0.7975, 0.7729], ["Zr", 0.5176, 0.6813, 0.9323], ["N", 0.1618, 0.3521, 0.9617], ["O", 0.823, 0.1615, 0.9602], ["Zr", 0.2731, 0.5971, 0.8715], ["Zr", 0.1407, 0.4966, 0.6911], ["Al", 0.3366, 0.3372, 0.6862], ["N", 0.1773, 0.6355, 0.9107], ["O", 0.6556, 0.3384, 0.9607], ["O", 0.0045, 0.0045, 0.9631], ["Zr", 0.4311, 0.4348, 0.7525], ["Zr", 0.297, 0.6291, 0.7536], ["Al", 0.7718, 0.1483, 0.9223], ["N", 0.2921, 0.1766, 0.9023], ["N", 0.5042, 0.8255, 0.7231], ["O", 0.4952, 0.4895, 0.6636], ["O", 0.8311, 0.6456, 0.9606], ["O", 0.8845, 0.2934, 0.8965], ["N", 0.4805, 0.7841, 0.8927], ["O", 0.6271, 0.471, 0.7776], ["Zr", 0.9871, 0.2075, 0.8674], ["Zr", 0.4948, 0.9712, 0.7535], ["O", 0.7452, 0.0772, 0.7448], ["O", 0.6542, 0.6165, 0.7208], ["Zr", 0.8461, 0.6457, 0.7531], ["N", 0.8225, 0.6685, 0.6666], ["N", 0.5661, 0.3745, 0.905], ["O", 0.6172, 0.1637, 0.7176], ["O", 0.9433, 0.7558, 0.8477], ["Zr", 0.0165, 0.6511, 0.9312], ["Zr", 0.4006, 0.3772, 0.8795], ["O", 0.1819, 0.3709, 0.8672], ["Zr", 0.6959, 0.4837, 0.691], ["Zr", 0.4526, 0.1669, 0.9298], ["Zr", 0.4561, 0.9456, 0.873], ["Al", 0.8543, 0.6934, 0.8833], ["O", 0.8314, 0.9415, 0.7114], ["O", 0.2246, 0.1686, 0.71], ["O", 0.5639, 0.141, 0.7869], ["O", 0.344, 0.1921, 0.6606], ["Zr", 0.9222, 0.4601, 0.8149], ["Zr", 0.722, 0.111, 0.8084], ["O", 0.4751, 0.993, 0.9615], ["O", 0.8357, 0.1489, 0.6655], ["O", 0.7693, 0.0079, 0.9012], ["N", 0.0314, 0.1075, 0.7491], ["Zr", 0.9336, 0.9024, 0.8184], ["N", 0.6454, 0.8331, 0.6652], ["N", 0.1655, 0.3191, 0.6672], ["O", 0.2711, 0.9551, 0.8498], ["O", 0.6145, 0.1436, 0.907], ["O", 0.8066, 0.4598, 0.7269], ["O", 0.1727, 0.8205, 0.9623], ["O", 0.027, 0.0965, 0.9067], ["O", 0.3087, 0.8047, 0.7793], ["Zr", 0.1458, 0.9999, 0.8791], ["O", 0.9992, 0.8295, 0.9078], ["O", 0.4872, 0.6244, 0.7741], ["N", 0.7041, 0.7133, 0.8996], ["O", 0.5348, 0.5164, 0.9603], ["O", 0.4855, 0.3361, 0.7108], ["Al", 0.679, 0.4943, 0.9382], ["O", 0.9941, 0.4957, 0.6631], ["Zr", 0.8478, 0.9076, 0.9267], ["Zr", 0.7224, 0.3392, 0.8816], ["Al", 0.8359, 0.9727, 0.7536], ["O", 0.5063, 0.0139, 0.6648], ["O", 0.3582, 0.7802, 0.8414], ["Zr", 0.6688, 0.9983, 0.6934], ["O", 0.8678, 0.0405, 0.7952], ["O", 0.856, 0.3222, 0.7747], ["O", 0.5887, 0.9062, 0.7898], ["O", 0.178, 0.8417, 0.6673], ["O", 0.4309, 0.2886, 0.842], ["O", 0.0206, 0.5094, 0.9625], ["N", 0.9972, 0.8114, 0.7243], ["Al", 0.1998, 0.5148, 0.9404], ["Zr", 0.1934, 0.7937, 0.8173], ["N", 0.334, 0.4896, 0.716], ["Zr", 0.5128, 0.6706, 0.6952], ["Zr", 0.1814, 0.0405, 0.7521], ["N", 0.2192, 0.4284, 0.7733], ["O", 0.9701, 0.6341, 0.7868]]}, "definitions": "The barrier for holes is the channel's valence edge less the insulator's, and that for electrons is the insulator's conduction edge less the channel's. By our own rule, the glass's valence edge passes over one filled level for every 20 anions, which in oxides usually puts it 0.2 to 0.7 eV under the highest, and with nitrogen can put it further. Its conduction edge passes over up to as many empty levels that are spread over fewer than ten atoms.", "run_times": ["r²SCAN and HSE06 on the channel's crystal (8 atoms): 8 s on 16 vCPUs (Intel Xeon).", "melt, quench and vibrations of the glass with PET-MAD, 6 runs (107 atoms): 2,215 to 2,311 s each on 4 vCPUs (AMD EPYC).", "r²SCAN relaxation of the glass in the DFT code, 6 runs (107 atoms): 127 to 222 s each on 16 vCPUs (AMD EPYC, Intel Xeon).", "levels of the glass in the DFT code, once with HSE06 and twice with dielectric-dependent PBE0, 6 runs (107 atoms): 188 to 457 s each on 16 vCPUs (AMD EPYC, Intel Xeon).", "melt and quench of the insulator on the channel with PET-MAD, 10 runs (283 atoms): 1,359 to 3,996 s each on 16 vCPUs (AMD EPYC).", "r²SCAN relaxation of the stack in the DFT code, 10 runs (379 atoms): 207 to 467 s each on 16 vCPUs (AMD EPYC, Intel Xeon)."]}